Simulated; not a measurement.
{"formula": "Ce2O2Te", "space_group": "I4/mmm", "property": "effective masses", "method": {"name": "r²SCAN without spin–orbit coupling or phonons, as the bare bands' conductivity masses, averaged over each edge's carriers at 300 K", "program": "The DFT code and BoltzTraP2 26.3.1"}, "notes": ["A carrier's mass is the harmonic mean over directions.", "The distance to the next band is the least at one k-point, among the states within 0.1 eV of the edge.", "The masses are averaged over magnetic domains.", "A density-of-states mass is that of one band with both spins which would hold as many carriers.", "Spin–orbit coupling on its heavy atoms can change the masses markedly.", "The moments are held in their order, which a real crystal may have lost at 300 K. Another order, even of nearly the same energy, can halve or double a heavy mass.", "Coordinates of k are in the reciprocal axes of the conventional cell.", "The remaining notes are on the crystal's structure and ground state.", "r²SCAN leaves the 4f electron of trivalent Ce at the Fermi level, which can make an insulator a metal. A partly filled 4f shell has several states in r²SCAN, and a calculation can end in one that is up to 0.1 eV per atom above the lowest.", "The ground state's two gaps alone don't show whether spin–orbit coupling has inverted the bands.", "Beside the open 4f shell of trivalent Ce, Eu or Yb, the gap in r²SCAN usually opens at the 4f levels, and was 4 to 8 times too narrow in our tests on five oxides.", "r²SCAN can choose the wrong magnetic order, or give one to a crystal that really has none."], "caution": "Some of these results are doubtful; see the notes after them.", "values": {"electron_mass_mₑ": 1.2, "electron_masses_by_direction_mₑ": {"in the ab plane": 0.87, "along c": 3.9}, "electron_density_of_states_mass_mₑ": 0.78, "effective_density_of_conduction_states_at_300_K_per_cm3": 1.7e+19, "conduction_bottom_at": "zone-boundary point k = (0, 0, 1)", "distance_to_the_next_conduction_band_of_its_spin_eV": 0.22, "distance_to_the_conduction_bottom_of_the_other_spin_eV": 0.56, "hole_mass_mₑ": 3.7, "hole_masses_by_direction_mₑ": {"in the ab plane": 4.5, "along c": 2.7}, "hole_density_of_states_mass_mₑ": 2.9, "effective_density_of_valence_states_at_300_K_per_cm3": 1.2e+20, "valence_top_at": "Γ", "distance_to_the_next_valence_band_of_its_spin_eV": 0.22, "distance_to_the_valence_top_of_the_other_spin_eV": 1.51}, "structure": {"cell": {"a": 4.079, "c": 12.968}, "sites": [["Ce", "4e", 0, 0, 0.3414], ["O", "4d", 0, 0.5, 0.25], ["Te", "2a", 0, 0, 0]], "relaxed_in": "r²SCAN", "starting_structure": "a measured one from the Crystallography Open Database"}, "ground_state": {"method": "r²SCAN", "program": "dft", "energy_above_hull_meV_per_atom": 0, "magnetic_order": "ferromagnetic", "kind_of_order_is_decided_in_this_method": false}, "notes_on_the_results": {"notes": ["HSE06 puts the conduction bottom at zone-boundary point k = (0.5, 0.5, 0), so the electrons' masses may differ from these.", "The gap of these bands, 0.28 eV, is well under HSE06's, 2.46, so their edges may be other states than the real ones, or have other shapes.", "The conduction band may be cerium's 4f, which r²SCAN misplaces.", "The remaining notes are on the crystal's structure and ground state.", "A distortion to a lower symmetry strains the crystal by up to 0.6% and shifts atoms by up to 0.03 Å, which is averaged out in the structure that is given."], "on_the_method": {"known_error": "We have no test on magnets or on bands as narrow as its holes', whose masses depend strongly on the functional, and whose real carriers often hop as small polarons."}}, "run_times": {"this_property": ["r²SCAN single point with band energies, 5 runs (5 atoms, 405 k-points, spin-polarised): from 23 s (bands at 137 k-points) to 47 s (bands at 320 k-points) on 16 vCPUs (AMD EPYC), summing to 3.2 min.", "BoltzTraP2, band interpolation and Boltzmann transport (5 atoms, 7 bands, 528 irreducible k-points): 14 s on 4 vCPUs (AMD EPYC).", "Together these used 53 vCPU-minutes."]}}